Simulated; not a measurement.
{"formula": "Zr2RhGa2", "space_group": "C2/m", "property": "Bader charges", "method": {"name": "r²SCAN, with Bader's analysis of the density", "program": "our DFT code", "known_error": "In our tests on over 100 crystals, our DFT code's and VASP's mean charges of an element differed by 0.01 e in the median, and by about 0.3 e at most, in perchlorates, where our DFT code's match a calculation with all the electrons."}, "notes": ["Sites are numbered by element in the order of the structure's list, and are given only where an element's atoms differ by 0.05 e or more.", "A Bader charge is not an oxidation state: in a salt it's usually smaller, and in an alloy it also counts how the atoms share the space.", "Our own script averages the atoms' charges, and gives any maximum of the density on a bond between two like atoms of a non-metal or metalloid to those atoms.", "Electrons between the atoms, as in an electride, count as an atom's unless the density has a maximum there."], "values": {"mean_charges_e": {"Zr": 1.48, "Rh": -1.34, "Ga": -0.81}, "charges_of_unlike_sites_e": {"Zr1": 1.52, "Zr2": 1.44, "Ga1": -0.42, "Ga2": -1.21}, "mean_basin_volumes_Å3": {"Zr": 15.7, "Rh": 21.0, "Ga": 18.9}}, "structure": {"cell": {"a": 10.397, "b": 3.961, "c": 9.812, "beta": 116.79}, "sites": [["Zr", "4i", -0.0062, 0, 0.1709], ["Zr", "4i", 0.1844, 0, 0.6136], ["Rh", "4i", 0.2893, 0, 0.1458], ["Ga", "4i", 0.365, 0, 0.9316], ["Ga", "4i", 0.4677, 0, 0.6118]], "relaxed_in": "r²SCAN", "starting_structure": "a calculated one from the Alexandria database"}, "ground_state": {"method": "r²SCAN", "program": "our DFT code", "energy_above_hull_meV_per_atom": 60, "magnetic_order": "none"}, "run_times": {"this_property": ["Our DFT code, r²SCAN single point with Bader charges (10 atoms, 540 k-points): 31 s on 16 vCPUs (Intel Xeon)."]}}